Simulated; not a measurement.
{"fragment": "AlH", "formula": "AlH", "face": "Ni(111)", "about": "Part of a network of reactions for the thermal atomic layer deposition of Ni on itself. The slab was cut from the crystal at rev-vdW-DF2's lattice (a = 3.497 Å), and is 6.1 Å thick, with its lowest 50% of atoms held. It's a magnet in rev-vdW-DF2, with up to 0.7 μB on an atom, and the learned potentials that proposed its structures take no spin. In rev-vdW-DF2's tests of this slab with Cl, CO and an adatom, a finer k-mesh than the energies' moved an energy of adsorption by up to 0.01 eV (0.8%), a wider cell (where the site was the same) by 0.007 eV (0.4%), and more held layers by 0.01 eV (0.6%), where the percentages are of those energies' mean size. r²SCAN+rVV10 makes the clean slab a stronger magnet than rev-vdW-DF2 does (0.81 μB an atom against 0.65), and can stand apart on it: counted from CH₄ and H₂, it puts a C atom 0.48 eV higher, against at most 0.13 on the pure metals without spin.", "method": "Plane-wave PAW DFT. rev-vdW-DF2 made the structures and vibrations, from starts that learned potentials proposed, and r²SCAN+rVV10, optB88-vdW and RPBE are single points on those structures. optB88-vdW is close kin to rev-vdW-DF2, so their agreement shows little, and RPBE has no dispersion, so it binds large fragments too weakly. A star marks what is adsorbed. Each fragment is alone in its cell on a clean face, where a film that grows is crowded and rough. Energies are electronic, with no zero-point energy unless they say so. The slab is Ni64, with its lowest 32 atoms held, in a cell of 0.85 nm² by 22.5 Å, with a dipole correction. Its k-mesh is 2×2 shifted for structures and 3×3 shifted for energies, which are extrapolated from a Gaussian smearing of 0.2 eV. Each energy had a search for lower electronic states. rev-vdW-DF2's also tested for a magnet, and the other methods have spin only where it found one. Free molecules and solids were relaxed in rev-vdW-DF2 too, in cells and meshes of their own, and each method has one cutoff for them and the slab. Atoms count as bonded within 1.22 times the sum of their covalent radii plus 0.1 Å, and hollows of different stacking aren't told apart. Wavenumbers are with the slab held still, so by the reduced mass the stretch of a bond to one of its atoms is too low, by up to about half where that atom is much the lighter.", "search": "The learned potential PET-MAD relaxed 32 starts, which were made by docking it at random sites. It then tried 16 changes to the lowest. Another learned potential relaxed 48 more starts. DFT relaxed 3 of the proposed structures.", "known_errors": ["Against 9 binding energies of H, O and small molecules on Ru, Rh and Ir, derived from measurements, the mean absolute error was 0.33 eV (29% of the mean size) in rev-vdW-DF2, 0.49 (43%) in r²SCAN+rVV10, 0.33 (29%) in optB88-vdW and 0.29 (25%) in RPBE. In rev-vdW-DF2, all of them were too strong. RPBE's error is mostly that of NH₃ and two alkanes, which it binds too weakly or not at all. In rev-vdW-DF2, 7 differences between them of over 0.2 eV (0.61 on average) were 25% off, and 100% had the right sign. So rev-vdW-DF2 missed our pass mark (0.2 eV and 25%, with differences under 50% off and 85% right in sign). Trends between faces are barely tested. No measured case had a halogen, a precursor or a large ligand, or was on Mo or a compound.", "In all 26 whole reactions that were checked against tabulated enthalpies (of metal halides, carbonyls and RuO₄), all four methods put the way from the gaseous precursor to the film too far uphill, by a mean 1.6 to 1.9 eV a molecule (47% to 57% of the mean size). Their spread doesn't show this error, and how it's shared among the steps is unknown.", "A random 75 early fragments were searched again, about three times as hard and from another seed. In rev-vdW-DF2 that found a state over 0.1 eV lower (3% of a mean formation energy) in 6 of them, by at most 0.8 eV. The larger ones among them had had about 50 to 65 starts on PET-MAD, where later ones have 112."], "first_starts_that_became_something_else_on_PET-MAD": {"Al* + H*": 24}, "formation_energy_eV": {"reaction": "Al(solid) + 0.5 H2(g) → AlH*", "rev-vdW-DF2": -1.05, "r²SCAN+rVV10": -0.9, "optB88-vdW": -1.15, "RPBE": -0.74, "range": "0.41 eV, 43% of their mean size (0.25 eV without RPBE)", "signs": "agree"}, "in_rev-vdW-DF2": {"bonded": "Al to 3 Ni", "bonds_to_the_slab_Å": {"Al1–Ni(s)": [2.36, 2.36, 2.36]}, "own_bonds_Å": {"Al1–H2": 1.59}, "bader_charge_e": 1.11, "bader_charges_e": {"Al1": 1.78, "H2": -0.67}, "work_function_eV": {"clean": 5.33, "with_it": 5.22}, "d_band_centre_of_the_bonded_atoms_when_clean_eV": -1.46, "moment_of_the_cell_μB": {"clean": 41.45, "with_it": 40.42}, "largest_move_of_a_slab_atom_Å": 0.03, "wavenumbers_cm-1": "117 118 321 397 400 1870", "structure_Å": "Al1 0.00 0.00 1.86; H2 -0.01 0.00 3.45; Ni(s) 0.00 1.45 0.00; Ni(s) 1.26 -0.73 0.00; Ni(s) -1.26 -0.73 0.00"}, "run_times": ["a search for a fragment's poses with the learned potential PET-MAD (66 atoms): 153 s on 16 vCPUs (Intel Xeon).", "relaxations with a learned potential, and not DFT (66 atoms): 3 s on one shared H100.", "rev-vdW-DF2 relaxation of a slab, 4 runs (64 to 66 atoms): 78 to 296 s each on 16 vCPUs (AMD EPYC, Intel Xeon).", "rev-vdW-DF2 single point on a slab, with a search for lower electronic states, 3 runs (64 to 66 atoms): 145 to 204 s each on 16 vCPUs (AMD EPYC, Intel Xeon).", "r²SCAN+rVV10 single point on a slab, with a search for lower electronic states, 2 runs (64 to 66 atoms): 550 to 560 s each on 16 vCPUs (AMD EPYC, Intel Xeon).", "optB88-vdW single point on a slab, with a search for lower electronic states, 2 runs (64 to 66 atoms): 158 to 175 s each on 16 vCPUs (AMD EPYC).", "RPBE single point on a slab, with a search for lower electronic states, 2 runs (64 to 66 atoms): 270 to 316 s each on 16 vCPUs (Intel Xeon).", "rev-vdW-DF2 force constants of an adsorbate by finite differences in the DFT code (66 atoms): 201 s on 16 vCPUs (AMD EPYC)."]}